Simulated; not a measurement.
{"formula": "FrGd2CuS4", "space_group": "Cmcm", "property": "refractive index and optical absorption", "method": {"name": "r²SCAN+rVV10 by independent particles, moved to HSE06's gap, without excitons, local fields, phonons or spin–orbit coupling", "program": "dft", "known_error": "We have no test on magnets, and in our tests on 54 other crystals with direct gaps over 1.2 eV, it missed the refractive index measured below the gap by 3% on average."}, "notes": ["In a magnet one shift for all transitions is crude, and those within an ion's own shell, which colour many such crystals, are missing. r²SCAN+rVV10 misplaces the f levels of Gd, so the transitions from or to them are unreliable.", "The onsets share the error of HSE06's gap. In our tests on 80 compounds of Cu or Ag, HSE06 missed the measured gap by 0.35 eV on average, and was usually too narrow.", "Coordinates of k are in the reciprocal axes of the conventional cell.", "The remaining notes are on the crystal's structure and ground state.", "Nearly all the compounds of Fr from which the hull is built are copies of like elements' compounds, so a missing competing phase is likelier than usual.", "The gap in r²SCAN+rVV10 is typically 20 to 30% too narrow, by our tests.", "r²SCAN+rVV10 can choose the wrong magnetic order, or give one to a crystal that really has none."], "caution": "Some of these results are doubtful; see the notes after them.", "structure": {"cell": {"a": 4.027, "b": 14.223, "c": 13.885}, "sites": [["Fr", "4c", 0, 0.1037, 0.25], ["Gd", "8f", 0, 0.3658, 0.0599], ["Cu", "4c", 0, 0.8296, 0.25], ["S", "4a", 0, 0, 0], ["S", "4c", 0, 0.413, 0.25], ["S", "8f", 0, 0.2553, 0.6062]], "relaxed_in": "r²SCAN+rVV10", "starting_structure": "a guess, made by putting other elements into another crystal's structure, with its cell estimated from like compounds, by learned potentials and a fit to DFT's volumes"}, "values": {"refractive_index_at_long_wavelengths": 2.43, "electronic_permittivity": 5.9, "refractive_index_at_589_nm": 2.61, "refractive_index_at_589_nm_by_polarisation": {"along a": 2.62, "along b": 2.5, "along c": 2.71}, "birefringence_at_long_wavelengths": 0.129, "birefringence_at_589_nm": 0.21, "abbe_number": null, "onset_of_direct_absorption_at_1_per_μm_eV": 2.72, "onset_above_band_gap_eV": 0.84, "onset_of_direct_absorption_at_10_per_μm_eV": 3.27, "direct_absorption_at_589_nm_per_μm": 0.61, "efficiency_of_an_ideal_solar_cell_0.5_μm_thick_by_direct_absorption_percent": 13.1}, "ground_state": {"method": "r²SCAN+rVV10", "program": "dft", "energy_above_hull_meV_per_atom": 0, "magnetic_order": "antiferromagnetic"}, "notes_on_the_results": {"notes": ["Every transition is moved up by 0.74 eV, which makes the least direct gap 1.91 eV, as in HSE06. The band gap in HSE06 is 1.88 eV, and without phonons nothing is absorbed between the two.", "The transition across r²SCAN+rVV10's least direct gap, at the zone-boundary point k = (0, 1, 0), is forbidden or nearly so: its Kane energy 2|p|²/m is under 0.01 eV. The first transition at that point whose mean Kane energy is 1 eV or more lies 1.97 eV higher.", "Direct absorption that is under 1 per μm, but can still matter in a thick piece, begins at the least direct gap of 1.91 eV.", "Some polarisation reaches 1 per μm at 2.03 eV, but from 2.16 to 2.64 eV none does, and only at 2.83 eV do they all. By axis, it is first reached at 2.78 eV along a, 2.03 eV along b and 2.65 eV along c. In between, the strongest absorption falls back to 0.78 per μm, at 2.63 eV.", "Up to 9 eV, the mean ε₂, smoothed by 0.1 eV, has 5 peaks, of which the lowest in energy and the most prominent are 6.7 at 4.2 eV, 6.1 at 5.0 eV, 6.2 at 7.6 eV and 6.5 at 8.5 eV.", "Light of 589 nm lies above the direct gap, so the index there is the real part of a complex one, which we haven't tested and which can change fast with the wavelength. The mean index rises by 0.1429 from 656 to 486 nm, for an Abbe number of 11.3, which doesn't count, since the crystal absorbs at or near those wavelengths.", "Sunlight (AM1.5G) offers 17.4 mA/cm² above the band gap of 1.88 eV, of which a film 500 nm thick on a mirror, with no reflection at its front, absorbs 9.1. With only the radiative loss of a perfect absorber with that gap, a film's efficiency would be 13.1%.", "A weaker band lies below the main absorption, and the onset at 1 per μm may be either's."]}, "run_times": {"this_property": ["HSE06 single point with band energies (16 atoms, 12 k-points, bands at 3 k-points, spin-polarised): 60 s on 32 vCPUs (Intel Xeon).", "r²SCAN+rVV10 single point with independent-particle optics, 2 runs (16 atoms, 96 k-points, spin-polarised): 3.0 min (1 k-point for the optics, 73 empty bands) and 13 min (121 empty bands, k·p interpolation between the k-points) on 16 vCPUs (Intel Xeon).", "Together these used 4.8 vCPU-hours."]}}